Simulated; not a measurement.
{"formula": "SrMgAgGe2", "space_group": "I-4m2", "property": "optical response and colour of a metal", "method": {"name": "r²SCAN", "program": "dft", "known_error": "In our tests on 21 metals, its reflectance near 633 nm missed the measured one by 4 percentage points in the median, but by 19 to 28 in copper, TiN and AuAl₂, and in an earlier test by 38 in VN."}, "notes": ["The spectrum is that of independent particles, without local fields or spin–orbit coupling. The free electrons' damping isn't calculated, but taken as 0.1 eV. The transitions between bands are smeared by 0.1 eV, and their lifetimes, which would smooth peaks and dips, are left out.", "A reflectance is a flat surface's at normal incidence, and the colour is that of its mirror reflection in daylight. They and ε are means over polarisations. The film is free-standing and has that mean ε, and the sunlight is AM1.5G. The sphere is far smaller than the wavelength, and a value for a range is a mean over photon energy. The dip is the lowest clear local minimum from 390 to 750 nm, and its place is only rough.", "r²SCAN puts the filled d bands of Ag too high, so any transitions from them begin too low, in a true metal by some tenths of an eV.", "The lowest plasmon is taken as the first energy at which ε₁ rises through zero with an ε₂ under 2, or under 5 if that zero is sharp. The strongest peak of energy loss can lie far higher. Over 8 eV ε₁ often grazes zero, so the plasmon can be many eV wide, and another zero could have counted. Its energy hasn't been tested against measurement."], "values": {"unscreened_plasma_energy_of_free_electrons_eV": 4.29, "least_unscreened_plasma_energy_over_polarisations_eV": 3.92, "polarisation_of_plasmon_and_onset": "across c", "lowest_plasmon_eV": 13.18, "interband_onset_eV": null, "reflectance_percent": {"450 nm": 46, "550 nm": 45, "633 nm": 41, "650 nm": 41}, "permittivity_at_633_nm": {"ε1": 2.3, "ε2": 16}, "dip_in_reflectance": {"wavelength_nm": 410, "reflectance_percent": 39}, "interband_ε2": {"0.5 eV": 9.7, "0.75 eV": 7.7, "1 eV": 7.1, "1.25 eV": 11, "1.5 eV": 13, "2 eV": 15, "3 eV": 10, "5 eV": 8.5}, "colour_CIELAB": {"L*": 72, "a*": -2, "b*": -1, "C*": 2}, "sunlight_absorbed_by_an_opaque_piece_percent": 53, "daylight_through_a_10_nm_film_percent": 32, "width_of_hyperbolic_range_eV": 0.15, "absorption_of_a_small_sphere_in_water_um2_per_um3": {"400 to 700 nm": 14, "700 to 1350 nm": 9.9}, "mean_interband_ε2_from_800_to_2500_nm": 9.5}, "structure": {"cell": {"a": 4.417, "c": 11.339}, "sites": [["Sr", "2a", 0, 0, 0], ["Mg", "2c", 0, 0.5, 0.25], ["Ag", "2d", 0, 0.5, 0.75], ["Ge", "4e", 0, 0, 0.3902]], "relaxed_in": "r²SCAN", "starting_structure": "a calculated one from the Open Quantum Materials Database"}, "ground_state": {"method": "r²SCAN", "program": "dft", "energy_above_hull_meV_per_atom": 0, "magnetic_order": "none"}, "notes_on_the_results": {"notes": ["The free electrons' plasma energy is 4.29 eV (4.5 across c and 3.9 along c). The plasmon is given for light polarised across c, where the crystal conducts best. That polarisation's ε₁ first rises through zero at 1.31 eV, but with an ε₂ of 5.9 that is too damped to count as a plasmon. The lowest zero that is sharp, or has little loss, is the plasmon at 13.18 eV.", "Up to 8 eV, the mean ε₂ of the transitions between bands has local peaks of 20 at 1.7 eV and 12 at 3.8 eV. For light polarised across c, the ε₂ of the transitions between bands is already over 1 at 0.3 eV, the lowest energy that is looked at, so no onset is given. A clear window, in which it stays under 1 just above the plasmon, is looked for only where the plasmon lies under 5 eV.", "At 633 nm, by axis, ε is 6.0 + 7.2i across c and −5.1 + 33i along c. Depending on the polarisation, it reflects 30% across c and 64% along c, a contrast of 34 points.", "Between 0.5 and 5 eV, a small sphere of it in water absorbs with its most prominent peak at 1.20 eV, where its cross-section for each volume is 14 μm² per μm³ and ε is −2.4 + 6.2i for the polarisation that absorbs most. By 5 eV that cross-section has risen further, to 68. The sphere's plasmon needs ε₁ near −3.5 and a small ε₂.", "From 0.89 eV to 1.04 eV the crystal is hyperbolic: ε₁ is negative for one polarisation and positive for another, and in both larger in size than ε₂. The loss matters least at 0.96 eV, where ε is −11 + 7.4i across c and 16 + 11i along c. Its lower end is set by the positive ε₁, and just beyond it ε is 11 + 11i along c. Its upper end is set by the negative ε₁, and just beyond it ε is −6.8 + 6.9i across c."]}, "run_times": {"this_property": ["r²SCAN single point with independent-particle optics (5 atoms, 576 k-points, 37 empty bands): 3.1 min on 4 vCPUs (AMD EPYC)."]}}